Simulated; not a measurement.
{"formula": "GaOF", "space_group": "Fddd", "property": "effective masses", "method": {"name": "r²SCAN without spin–orbit coupling or phonons, as the bare bands' conductivity masses, averaged over each edge's carriers at 300 K", "program": "The DFT code and BoltzTraP2 26.3.1", "known_error": "In our tests against HSE06 with spin–orbit coupling, r²SCAN's mean masses were 8% off for the electrons of 12 semiconductors and 13% off for the holes of nine, which were mostly too light."}, "notes": ["A carrier's mass is the harmonic mean over directions.", "The distance to the next band is the least at one k-point, among the states within 0.1 eV of the edge.", "The remaining notes are on the crystal's structure and ground state.", "The gap in r²SCAN is typically 20 to 30% too narrow, by our tests."], "caution": "The crystal's structure or ground state is in some doubt; see the notes after the results.", "structure": {"origin_choice": 2, "cell": {"a": 6.645, "b": 7.547, "c": 9.348}, "sites": [["Ga", "16f", 0.125, 0.4234, 0.125], ["O", "16g", 0.125, 0.125, 0.4869], ["F", "16c", 0, 0, 0]], "relaxed_in": "r²SCAN", "starting_structure": "a calculated one from the Open Quantum Materials Database"}, "values": {"electron_mass_mₑ": 0.3, "electron_masses_by_direction_mₑ": {"along a": 0.3, "along b": 0.3, "along c": 0.31}, "electron_density_of_states_mass_mₑ": 0.3, "effective_density_of_conduction_states_at_300_K_per_cm3": 4.1e+18, "conduction_bottom_at": "Γ", "distance_to_the_next_conduction_band_eV": 3.75, "hole_mass_mₑ": 1.1, "hole_masses_by_direction_mₑ": {"along b": 0.76, "along a": 0.77, "along c": 5.7}, "hole_density_of_states_mass_mₑ": 1.4, "effective_density_of_valence_states_at_300_K_per_cm3": 4.1e+19, "valence_top_at": "Γ", "distance_to_the_next_valence_band_eV": 0.2}, "ground_state": {"method": "r²SCAN", "program": "dft", "energy_above_hull_meV_per_atom": 86, "magnetic_order": "none"}, "notes_on_the_results": {"notes": ["The remaining notes are on the crystal's structure and ground state.", "Another structure of this formula, one from OQMD in space group P4_12_12, lies 72 meV per atom below the crystal."]}, "run_times": {"this_property": ["r²SCAN single point with band energies (12 atoms, 72 k-points, bands at 95 k-points): 10 s on 4 vCPUs (Intel Xeon).", "r²SCAN single point with band energies, 4 runs (12 atoms, 72 k-points): from 5 s (bands at 286 k-points) to 13 s (bands at 259 k-points) on 16 vCPUs, summing to 38 s.", "BoltzTraP2, band interpolation and Boltzmann transport (12 atoms, 4 bands, 612 irreducible k-points): 8 s on 4 vCPUs (AMD EPYC).", "Together these used 11 vCPU-minutes."]}}